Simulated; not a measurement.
{"formula": "GaTe", "space_group": "C2/m", "property": "relaxed structure and ground state", "method": {"name": "OFR2", "program": "VASP 6.6.1", "in_general": "The crystal is relaxed with density functional theory in VASP, a plane-wave PAW code, using OFR2, a meta-GGA functional that takes the density's Laplacian in place of the orbitals' kinetic energy, with spin. DFT starts from a learned potential's guess (PET-MAD or PET-OMat) where that lies near the starting structure, and from the starting structure too where the guess goes far. A few collinear magnetic orders are tried wherever a moment survives, and the relaxation keeps the starting symmetry unless such an order lowers it. All this is at 0 K, for perfectly ordered crystals, without zero-point energy, spin–orbit coupling, a Hubbard U or long-range dispersion forces. VASP gives the energies, forces and stresses, and our own optimiser moves the atoms and the cell, with the stress corrected for the finite cutoff. In our tests 14 of 17 magnets with up to four atoms gave a result, for 4 to 38 core-hours each, and most larger ones hadn't after three hours on 16 CPUs. Its stress missed its energy's slope by enough to move the volumes of elemental H, Mn and Fe by 4 to 5%, and its forces on Zr were noisy by up to 0.08 eV/Å. Two elements that it doesn't take here converged in it to energies that seem too low by over 0.1 eV per atom, and a compound could do the same.", "caveats": ["Spin–orbit coupling, which is left out, may narrow this gap. In our tests on 257 tellurides, pooled over methods from PBE and r²SCAN to hybrids and G₀W₀, it took 0.2 eV off the gap in the median, and up to 0.6.", "In our tests this functional took one or more elements, which it isn't run on, to energies that seem too low by over 0.1 eV per atom. A compound could do the same."]}, "structure": {"cell": {"a": 17.571, "b": 4.067, "c": 10.515, "beta": 105.35}, "sites": [["Ga", "4i", 0.0629, 0, 0.0827], ["Ga", "4i", 0.2604, 0, 0.6983], ["Ga", "4i", 0.3621, 0, 0.5826], ["Te", "4i", 0.0409, 0, 0.3256], ["Te", "4i", 0.3397, 0, 0.3244], ["Te", "4i", 0.3449, 0, 0.9479]], "relaxed_in": "OFR2", "starting_structure": "a measured one from the Crystallography Open Database", "before_relaxation": {"space_group": "C2/m", "cell": {"a": 17.404, "b": 4.077, "c": 10.458, "beta": 104.44}, "sites": [["Ga", "4i", 0.0632, 0, 0.0827], ["Ga", "4i", 0.2589, 0, 0.6994], ["Ga", "4i", 0.3626, 0, 0.5809], ["Te", "4i", 0.0403, 0, 0.3274], ["Te", "4i", 0.3417, 0, 0.3223], ["Te", "4i", 0.3434, 0, 0.9487]]}}, "values": {"volume_Å3_per_atom": 30.19, "density_g_per_cm3": 5.43, "formation_energy_eV_per_atom": -0.383, "band_gap_eV": 1.18, "least_direct_gap_eV": 1.2, "magnetic_order": "none"}, "measured": ["Measured at an unlisted temperature: a = 17.404 Å, b = 4.077 Å, c = 10.458 Å and β = 104.44° (Julien-Pouzol et al., Acta Crystallographica B 35, 2848, 1979; COD 2107252). The relaxed volume is 0.8% larger. In the measured cell, the relaxed fractional coordinates put every atom within 0.05 Å of its measured place."], "notes_on_the_results": {"notes": ["Relaxed GaTe: space group C2/m, 12 atoms in the primitive cell, 30.19 Å³ per atom, 5.43 g/cm³", "Neighbours: Ga1 has 1 Ga at 2.42 Å and 3 Te (2 at 2.67 and 1 at 2.68 Å) [GaTe₃, with angles of 99 and 111°]. Ga2 has 1 Ga at 2.41 Å and 3 Te (1 at 2.65 and 2 at 2.66 Å) [GaTe₃, with angles of 100 and 106°]. Ga3 has 1 Ga at 2.41 Å and 3 Te (1 at 2.64 and 2 at 2.66 Å) [GaTe₃, with angles of 99 and 106°]. Te1 has 3 Ga (2 at 2.66 and 1 at 2.68 Å). Te2 has 3 Ga (1 at 2.64 and 2 at 2.66 Å). Te3 has 3 Ga (1 at 2.65 and 2 at 2.67 Å).", "The strongest bonds, judged by their lengths, form layers, and the shortest contact between those is Te–Te at 3.98 Å.", "DFT ends in this structure both from the starting structure and from a learned potential's guess.", "Formation energy: −0.383 eV per atom, from α-Ga (space group Cmce) and trigonal Te (space group P3_121).", "Magnetism: no moments survive from a start with parallel spins.", "Band gap (OFR2): 1.18 eV, indirect, from the zone-boundary point k = (1, 0, −0.5) to a point near k = (0.94, 0, −0.31). At their nearest, the two edges' k-points lie 0.12 Å⁻¹ apart. The least direct gap is 1.20 eV, at a point near k = (0.99, 0, −0.37). Spin–orbit coupling, which is left out, may narrow this gap. In our tests on 257 tellurides, pooled over methods from PBE and r²SCAN to hybrids and G₀W₀, it took 0.2 eV off the gap in the median, and up to 0.6. Here k is in the reciprocal axes of the conventional cell."]}, "run_times": {"this_calculation": ["VASP, OFR2 single point, 2 runs (12 atoms, 15 k-points, spin-polarised, light settings): 2.7 to 4.7 min each on 4 vCPUs (AMD EPYC).", "The learned potential PET-OMat, finite-difference Hessian to precondition DFT's relaxation, 3 runs (12 atoms): 7 to 11 s each on 4 vCPUs, summing to 29 s.", "VASP, OFR2 relaxation, 3 runs (12 atoms): from 3.6 min (10 k-points, 3 steps) to 11 min (15 k-points, 5 steps) on 16 vCPUs, summing to 21 min.", "VASP, OFR2 single point with band energies (12 atoms, 36 k-points, bands at 103 k-points): 8.7 min on 16 vCPUs (AMD EPYC).", "Together these used 8.6 vCPU-hours."]}}